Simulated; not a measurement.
{"formula": "YRu2B2", "space_group": "I4/mmm", "property": "plasma frequency and Fermi velocity", "method": {"name": "r²SCAN", "program": "The DFT code and BoltzTraP2 26.3.1", "known_error": "In our tests on 28 metals, its plasma frequencies missed the measured ones by 13% in the median and were mostly too high, most of all in the magnets Fe and FeSn, at 1.7 and 2.6 times the measured."}, "notes": ["BoltzTraP2 interpolated the bands from 625 irreducible k-points. The sums over the Fermi surface are at 300 K, without spin–orbit coupling. The plasma frequency is Drude's, unscreened. All electrons are taken to have one mean free path λ, which isn't calculated. Correlations that make electrons heavier are left out."], "values": {"plasma_frequency_eV": 4.12, "rms_fermi_velocity_1e5_m_per_s": 5.09, "resistivity_times_mean_free_path_1e-16_ohm_m2": 15.0, "lowest_plasma_frequency_eV": 2.94, "highest_plasma_frequency_eV": 4.6, "resistivity_times_mean_free_path_along_best_axis_1e-16_ohm_m2": 12.1, "resistivity_times_mean_free_path_along_worst_axis_1e-16_ohm_m2": 28.1}, "structure": {"cell": {"a": 3.987, "c": 9.27}, "sites": [["Y", "2a", 0, 0, 0], ["Ru", "4d", 0, 0.5, 0.25], ["B", "4e", 0, 0, 0.3208]], "relaxed_in": "r²SCAN", "starting_structure": "a calculated one from the Alexandria database"}, "ground_state": {"method": "r²SCAN", "program": "dft", "energy_above_hull_meV_per_atom": 63, "magnetic_order": "none"}, "notes_on_the_results": {"notes": ["The plasma frequency is 4.60 eV in the ab plane and 2.94 along c, with a root mean square of 4.12. On their own k-mesh, these sums have 0.37 states per eV and atom at the Fermi level.", "The resistivity times λ is 12.1 × 10⁻¹⁶ Ω m² in the ab plane and 28.1 along c, with a harmonic mean of 15.0.", "The remaining notes are on the crystal's structure and ground state.", "The crystal lies 63 meV per atom above another structure of this formula, one built by analogy with a form of GdRu₂B₂, in space group Fddd."]}, "run_times": {"this_property": ["r²SCAN single point with band energies, 4 runs (5 atoms, 600 k-points): from 9 s to 18 s (both of those: bands at 320 k-points) on 4 vCPUs (Intel Xeon), summing to 53 s.", "r²SCAN single point with band energies (5 atoms, 600 k-points, bands at 625 k-points): 8 s on 16 vCPUs (Intel Xeon).", "BoltzTraP2, band interpolation and Boltzmann transport, 3 runs (5 atoms, 4 bands): from 5 s (100 irreducible k-points) to 5 s (625 irreducible k-points) on 4 vCPUs (Intel Xeon), summing to 15 s.", "Together these used 6.7 vCPU-minutes."]}}